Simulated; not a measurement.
{"formula": "TbPO4", "space_group": "I4_1/amd", "property": "the elastic constants, and the bulk, shear and Young's moduli", "method": {"name": "small strains, starting from the crystal as relaxed in optB86b-vdW", "program": "VASP 6.6.1", "run_in": "optB86b-vdW", "as_run": ["VASP strained the relaxed crystal, in optB86b-vdW."], "in_general": "The cell is strained slightly along each independent direction, its atoms are relaxed, and the elastic constants are read from the stresses, in the ground state's own method and magnetic order. The moduli are Hill's means for a dense polycrystal at 0 K. They say how a perfect crystal gives at first, and nothing of when it yields or breaks. Our DFT code, VASP or ABINIT gives the forces and stresses, and our own scripts fit the constants to them. Outside our DFT code they also relax the atoms, and they correct VASP's stress for its cutoff.", "caveats": ["Our PAW files hold the 4f electrons of Tb in the core, as those of a trivalent ion, so its 4f moments and levels are left out unless a method treats that shell by name."]}, "notes": ["VASP strained the relaxed crystal, in optB86b-vdW."], "caution": "Some of these results are doubtful; see the notes after them.", "values": {"bulk_modulus_in_GPa": 149, "shear_modulus_in_GPa": 62, "Young's_modulus_in_GPa": 162}, "structure": {"origin_choice": 2, "cell": {"a": 6.931, "c": 6.066}, "sites": [["Tb", "4a", 0, 0.75, 0.125], ["P", "4b", 0, 0.25, 0.375], ["O", "16h", 0, 0.0748, 0.2155]], "relaxed_in": "optB86b-vdW", "starting_structure": "a measured one from the Crystallography Open Database"}, "notes_on_the_results": {"notes": ["Elastic constants in GPa (atoms relaxed under strains of about 1%, x along a and y in the plane of a and b): C₁₁ = 281, C₁₂ = 30.5, C₁₃ = 97.7, C₃₃ = 362, C₄₄ = 71.7, C₆₆ = 15.2.", "A polycrystal, by Hill's mean: bulk modulus 149 GPa, shear modulus 61.5 GPa, Young's modulus 162 GPa, Poisson's ratio 0.32. The crystal is so anisotropic that the mean is only a rough guide, since Reuss's and Voigt's bounds put the shear modulus between 44.8 and 78.2 GPa."]}, "run_times": {"this_calculation": ["The learned potential PET-OMat, finite-difference Hessian to precondition DFT's relaxation, 4 runs (12 atoms): 12 to 14 s each on 4 vCPUs (Intel Xeon), summing to 51 s.", "VASP, optB86b-vdW relaxation in a fixed cell for the elastic constants, 4 runs (12 atoms, 5×5×5 k-mesh): from 1.8 min (2 steps) to 3.0 min (3 steps) on 16 vCPUs, summing to 9.6 min.", "Together these used 2.6 vCPU-hours."]}}